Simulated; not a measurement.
{"formula": "CsCrTe2", "space_group": "R3m", "property": "effective masses", "method": {"name": "r²SCAN+rVV10 without spin–orbit coupling or phonons, as the bare bands' conductivity masses, averaged over each edge's carriers at 300 K", "program": "The DFT code and BoltzTraP2 26.3.1", "known_error": "We have no test on magnets, whose masses depend strongly on the functional."}, "notes": ["A carrier's mass is the harmonic mean over directions.", "The distance to the next band is the least at one k-point, among the states within 0.1 eV of the edge.", "Spin–orbit coupling on its heavy atoms can change the masses markedly.", "Spin–orbit coupling splits a degenerate valence top, and can make the holes' density-of-states mass lighter.", "The moments are held in their order, which a real crystal may have lost at 300 K. Another order, even of nearly the same energy, can halve or double a heavy mass.", "Values are capped at 50 mₑ. A heavier mass is only rough, and the interpolation's noise can make it far too light.", "The remaining notes are on the crystal's structure and ground state.", "Without a U, the gap in r²SCAN+rVV10 of a compound with moments on an open d shell can be several times too narrow.", "With spin–orbit coupling a gap in r²SCAN+rVV10 is usually too narrow, so it needn't be nearer the real one than the gap without.", "r²SCAN+rVV10 can choose the wrong magnetic order, or give one to a crystal that really has none."], "caution": "The crystal's structure or ground state is in some doubt; see the notes after the results.", "structure": {"cell": {"a": 4.159, "c": 25.749}, "sites": [["Cs", "3a", 0, 0, 0], ["Cr", "3a", 0, 0, 0.1678], ["Te", "3a", 0, 0, 0.5564], ["Te", "3a", 0, 0, 0.7788]], "relaxed_in": "r²SCAN+rVV10", "starting_structure": "a calculated one, made by putting other elements into a structure from the Materials Project or the Crystallography Open Database and relaxing it with the learned potential PET-OMat"}, "values": {"electron_mass_mₑ": 1.4, "electron_masses_by_direction_mₑ": {"in the ab plane": 0.95, "along c": "over 50"}, "electron_density_of_states_mass_mₑ": 5.9, "effective_density_of_conduction_states_at_300_K_per_cm3": 3.6e+20, "distance_to_the_next_conduction_band_of_its_spin_eV": 0.19, "hole_mass_mₑ": 0.92, "hole_masses_by_direction_mₑ": {"in the ab plane": 0.61, "along c": "over 50"}, "hole_density_of_states_mass_mₑ": 2.1, "effective_density_of_valence_states_at_300_K_per_cm3": 7.6e+19, "distance_to_the_next_valence_band_of_its_spin_eV": 0.0}, "ground_state": {"method": "r²SCAN+rVV10", "program": "dft", "energy_above_hull_meV_per_atom": 0, "magnetic_order": "antiferromagnetic", "kind_of_order_is_decided_in_this_method": false}, "notes_on_the_results": {"notes": ["Electrons: 0.95 mₑ in the ab plane and 67 along c, with a harmonic mean of 1.42. Their density-of-states mass, with all bands and valleys, is 5.88 mₑ. At the edge's own wavevector, the next band of its spin lies 0.41 eV higher. Among the states within 0.1 eV of the edge, that vertical distance falls to about 0.19 eV.", "Holes: 0.61 mₑ in the ab plane and 510 along c, with a harmonic mean of 0.92. Their density-of-states mass, with all bands and valleys, is 2.10 mₑ. Two bands of one spin meet at the edge, to within 5 meV.", "The magnetic cell is twice as large as the crystal's primitive cell. That folds the bands, so the next band can be the same one, brought from another wavevector.", "The remaining notes are on the crystal's structure and ground state.", "The magnetic order is undecided, since the lowest states are too close to rank with confidence.", "The gap depends on the order: in r²SCAN+rVV10 and on the same k-points, another state, with a net moment of 3.0 μB per formula unit, has a gap that is 0.07 eV narrower."]}, "run_times": {"this_property": ["r²SCAN+rVV10 single point with band energies, 6 runs (8 atoms, 196 k-points, spin-polarised): from 6 s (bands at 28 k-points) to 2.0 min (bands at 320 k-points) on 16 vCPUs, summing to 4.8 min.", "r²SCAN+rVV10 single point with band energies (8 atoms, 196 k-points, bands at 1 k-point, spin-polarised): 23 s on 4 vCPUs (Intel Xeon).", "BoltzTraP2, band interpolation and Boltzmann transport (8 atoms, 14 bands, 522 irreducible k-points): 22 s on 4 vCPUs (AMD EPYC).", "Together these used 79 vCPU-minutes."]}}